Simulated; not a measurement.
{"formula": "KAgO", "space_group": "I4/mmm", "property": "point defect", "of": {"defect": "Cd on Ag's site"}, "method": {"name": "HSE06 supercell at one k-point, with the atoms held where r²SCAN left them after a search in PBEsol, and corrected for its size", "program": "VASP 6.6.1, with our DFT code for the band gap and the permittivities, and pydefect 0.10.1 for the correction"}, "notes": ["Charges from +1 to −1 were calculated, in a supercell of 48 atoms whose images lie 10.9 Å apart. There, at one mean-value k-point, away from Γ, VASP relaxed eight defect structures with PBEsol, and then, with r²SCAN, the best at each charge that the defect held. A relaxation stops, often at its first step in the second functional, once it is predicted to gain under 4 meV more in the first or 8 meV in the second, and that gain is counted. One that runs out of steps may have up to 50 meV left. The size correction (after Kumagai and Oba) uses a static permittivity of 5.0 to 6.3 by axis.", "Only the nearest neighbours are listed, so longer bonds may be left out.", "The remaining notes are on the crystal's structure and ground state.", "r²SCAN puts Cu's and Ag's filled d levels too high, so such a compound's gap is typically 0.8 to 1.5 eV too narrow, and can close."], "caution": "Some of these results are doubtful; see the notes after them.", "structure": {"cell": {"a": 9.837, "c": 5.447}, "sites": [["K", "8i", 0.3213, 0, 0], ["Ag", "8h", 0.3513, 0.3513, 0], ["O", "8j", 0.2049, 0.5, 0]], "relaxed_in": "r²SCAN", "starting_structure": "a measured one from the Crystallography Open Database"}, "values": {"host_band_gap_eV": 2.94, "stable_charges": [1, 0, -1], "transition_levels": [{"charges": "+1/0", "above_valence_band_eV": 2.08, "below_conduction_band_eV": 0.86}, {"charges": "0/-1", "above_valence_band_eV": 2.82, "below_conduction_band_eV": 0.12}]}, "ground_state": {"method": "r²SCAN", "program": "our DFT code", "energy_above_hull_meV_per_atom": 0, "magnetic_order": "none"}, "notes_on_the_results": {"notes": ["VASP then ran HSE06 on three of the defect's structures and on the perfect cell, with the atoms held. Those are the states that were stable in r²SCAN or might become so, and the hybrid hasn't tested any other charge. The valence-band top is the perfect cell's highest level, moved by r²SCAN's step from its k-point to the true top, and the gap of 2.9 eV is HSE06's by our DFT code.", "As the Fermi level rises through the gap, the defect's charge goes from +1 to 0, then −1. (+1/0) lies 2.08 eV above the valence-band top and 0.86 eV below the conduction-band bottom. (0/−1) lies 2.82 eV above the valence-band top and 0.12 eV below the conduction-band bottom.", "Counting from the valence-band top, the study from r²SCAN's energies, in the same gap, has (+1/0) at 2.00 eV; (0/−1) at 2.69 eV.", "At a charge of +1, it has 2 O at 2.02 Å, where Ag had 2 O at 2.05 Å. At a charge of 0, with one unpaired electron and 56% of the atoms' spin on one Cd and two O, it has 2 O at 2.15 Å, where Ag had 2 O at 2.05 Å, and lies 0.5 Å off the site. At a charge of −1, it has 2 O at 2.26 Å, where Ag had 2 O at 2.05 Å, and lies 0.8 Å off the site.", "HSE06 often makes so wide a gap too narrow, by a few tenths of an eV or, in the widest, by over 2 eV, so levels may lie further from one edge or both than is given, and one just inside the true gap may be missed."], "on_the_method": {"known_error": "Twenty donors' levels were 0.13 eV from measured ones on average, but the eight deeper than 0.1 eV were 0.3 off and the worst 1.2."}}, "run_times": {"this_property": ["Our DFT code, r²SCAN single point (12 atoms, 45 k-points): 5 s on 4 vCPUs (Intel Xeon).", "Our DFT code, HSE06 single point with band energies (12 atoms, 45 k-points, bands at 2 k-points): 47 s on 16 vCPUs (Intel Xeon).", "Our DFT code, r²SCAN single point with band energies (12 atoms, 81 k-points, bands at 4 k-points): 7 s on 4 vCPUs (Intel Xeon).", "Our DFT code, r²SCAN DFPT Γ-point phonons, permittivity and Born charges with their ground state (12 atoms, 81 k-points, further k-points of its own for the field's response): 36 s on 16 vCPUs (AMD EPYC).", "pydefect, finite-size charge corrections, 9 runs: 2 to 3 s each on 4 vCPUs (Intel Xeon), summing to 19 s.", "Its runs, timed or not, include those on the perfect crystal, and the semilocal search for the defect's structures."]}}